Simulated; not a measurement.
{"formula": "Ta2VIr", "space_group": "P4_2/mmc", "property": "optical response and colour of a metal", "method": {"name": "r²SCAN", "program": "dft", "known_error": "In our tests on 21 metals, its reflectance near 633 nm missed the measured one by 4 percentage points in the median, but by 19 to 28 in copper, TiN and AuAl₂, and in an earlier test by 38 in VN."}, "notes": ["The spectrum is that of independent particles, without local fields or spin–orbit coupling. The free electrons' damping isn't calculated, but taken as 0.1 eV. The transitions between bands are smeared by 0.1 eV, and their lifetimes, which would smooth peaks and dips, are left out.", "A reflectance is a flat surface's at normal incidence, and the colour is that of its mirror reflection in daylight. They and ε are means over polarisations. The film is free-standing and has that mean ε, and the sunlight is AM1.5G. The sphere is far smaller than the wavelength, and a value for a range is a mean over photon energy.", "The lowest plasmon is taken as the first energy at which ε₁ rises through zero with an ε₂ under 2, or under 5 if that zero is sharp. The strongest peak of energy loss can lie far higher. Over 8 eV ε₁ often grazes zero, so the plasmon can be many eV wide, and another zero could have counted. Its energy hasn't been tested against measurement."], "structure": {"cell": {"a": 5.068, "c": 4.967}, "sites": [["Ta", "4j", 0.2509, 0, 0], ["V", "2f", 0.5, 0.5, 0.25], ["Ir", "2c", 0, 0.5, 0]], "relaxed_in": "r²SCAN", "starting_structure": "a calculated one from the Open Quantum Materials Database"}, "values": {"unscreened_plasma_energy_of_free_electrons_eV": 3.68, "least_unscreened_plasma_energy_over_polarisations_eV": 3.63, "polarisation_of_plasmon_and_onset": "none, as they are those of the mean ε", "lowest_plasmon_eV": 23.49, "interband_onset_eV": null, "reflectance_percent": {"450 nm": 63, "550 nm": 65, "633 nm": 64, "650 nm": 64}, "permittivity_at_633_nm": {"ε1": 0.11, "ε2": 41}, "interband_ε2": {"0.5 eV": 89, "0.75 eV": 69, "1 eV": 57, "1.25 eV": 38, "1.5 eV": 40, "2 eV": 40, "3 eV": 18, "5 eV": 9.1}, "colour_CIELAB": {"L*": 85, "a*": -2, "b*": 1, "C*": 2}, "sunlight_absorbed_by_an_opaque_piece_percent": 36, "daylight_through_a_10_nm_film_percent": 10, "width_of_hyperbolic_range_eV": 0.0, "absorption_of_a_small_sphere_in_water_um2_per_um3": {"400 to 700 nm": 9.6, "700 to 1350 nm": 3.1}, "mean_interband_ε2_from_800_to_2500_nm": 56}, "ground_state": {"method": "r²SCAN", "program": "dft", "energy_above_hull_meV_per_atom": 78, "magnetic_order": "none"}, "notes_on_the_results": {"notes": ["The free electrons' plasma energy is 3.68 eV (3.7 across c and 3.6 along c). The mean ε₁ first rises through zero at 0.33 eV, but with an ε₂ of 119 that is too damped to count as a plasmon. The lowest zero that is sharp, or has little loss, is the plasmon at 23.49 eV.", "Up to 8 eV, the mean ε₂ of the transitions between bands has a local peak of 95 at 0.4 eV. It is already over 1 at 0.3 eV, the lowest energy that is looked at, so no onset is given. A clear window, in which it stays under 1 just above the plasmon, is looked for only where the plasmon lies under 5 eV.", "At 633 nm, by axis, ε is 0.50 + 39i across c and −0.66 + 46i along c. Depending on the polarisation, it reflects 64% across c and 66% along c, a contrast of 3 points by the unrounded values.", "The absorption of a small sphere of it in water has no strong, clear peak between 0.5 and 5 eV, but rises to 58 μm² per μm³ by 5 eV. The sphere's plasmon needs ε₁ near −3.5 and a small ε₂.", "From 0.61 eV to 1.04 eV, ε₁ is negative for one polarisation and positive for another, and that is the widest of several such stretches. But to count as hyperbolic it has to be larger in size than ε₂ in both, and no such range is 0.05 eV wide. Within that stretch it comes nearest at 0.97 eV, where ε is −5.6 + 59i across c and 6.8 + 68i along c."]}, "run_times": {"this_property": ["r²SCAN single point with independent-particle optics (8 atoms, 432 k-points, 137 bands, k·p interpolation between the k-points): 74 s on 4 vCPUs (Intel Xeon)."]}}